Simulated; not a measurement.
{"reaction": "[MoBr5]2 → 2 MoBr5", "what": "Splitting the dimer of molybdenum pentabromide, in the gas", "about": "Each species is calculated as one uncharged molecule in vacuum, in its lowest form found, whatever its form in a real solid, liquid or vapour. Molecules are chosen to fill series, and some have never been made.", "series": ["Splitting the dimer of MBr5, in the gas", "Splitting the dimer of MoZ5, in the gas"], "method": {"program": "The DFT code, in Gaussian basis sets, with all electrons and scalar relativity (X2C).", "structures": "Shapes, conformers and spins were searched with the learned potential OrbMol-v2. The lowest few of each spin were then relaxed in PBE0-D3(BJ), which also gave the harmonic vibrations. That used x2c-TZVPPall on C and H, and the energies' basis on other atoms.", "energies": "Single points on those structures, each with a search for lower electronic states, in x2c-TZVPPall (quadruple zeta from K on) with added diffuse functions, and with no counterpoise correction. Open shells are unrestricted, and so is a singlet where that lowers it. Each species has the spin that is lowest in ωB97M-V, which is the main method. ωB97M(2) is a double hybrid. Its second-order term can fail badly for a partly filled d shell, above all in the first row.", "thermal_terms": "An ideal gas at 1 bar, of rigid rotors with PBE0-D3(BJ)'s unscaled harmonic vibrations. The entropy of modes under about 100 cm⁻¹ is damped by Grimme's formula. Only one conformer counts, so entropies and free energies of floppy molecules are rough. All the methods share these terms, and the spin–orbit shift.", "charges_and_bond_orders": "Intrinsic charges and spin populations come from the DFT code's own form of intrinsic atomic orbitals, and bond orders are Wiberg–Mayer indices in similar orbitals.", "spin_orbit_coupling": "Its shift is that of self-consistent two-component PBE0, in a triple-zeta basis with spin–orbit core potentials on heavy atoms. A light degenerate radical has its first-order lowering instead, and a free F, Cl or Br atom has its hydride's shift plus that lowering (an atom's from the DFT code's built-in PBE atom)."}, "check_against_measurements": "This reaction counts as unchecked, as the check had too few cases like it. On 20 measured enthalpies of splitting dimers (halides of Li, Na, K, Al, Ga, In, Sn and Fe, and Al2Me6), ωB97M-V is off by a mean of 5 kJ/mol (3.1%), and passes the marks that were set beforehand.", "check_of_the_search": "Of 139 random reactions that were searched again, with 2.5 times the effort and other random starts, 0 of 263 species and 2 of 32 saddles came out over 4 kJ/mol lower. The largest fall in a barrier was 41 kJ/mol (13%). The reaction enthalpies moved by a mean of 0.1 kJ/mol (0.04%). That leaves out 1 whose repeat hadn't ended.", "doubts": ["Some of these results are doubtful; see the notes after them."], "products_less_reactants": {"enthalpy_at_298_K_kJ_per_mol": {"ωB97M-V": 38.0, "PBE0-D3(BJ)": 54.7, "r²SCAN-D4": 44.5, "ωB97M(2)": 63.6}, "agreement": "The 4 values agree on its sign. They span 26 kJ/mol, or 67% of ωB97M-V's.", "its_parts_kJ_per_mol": {"ωB97M-V electronic energy": 42.8, "spin–orbit shift": -0.3, "PBE0-D3(BJ) zero-point energy": -1.3, "heating to 298 K": -3.1}, "PBE0-D3(BJ)_entropy_at_298_K_J_per_mol_K": 220, "ωB97M-V_Gibbs_energy_at_1_bar_kJ_per_mol": {"298 K": -28, "500 K": -76, "700 K": -123}, "D3(BJ)_dispersion's_part_of_PBE0's_value_kJ_per_mol": 51.9}, "ceilings_on_the_rate": {"method": "A rough ceiling, as no path was searched: the equilibrium constant, times the rate at which the two products would rejoin if every collision of hard spheres 5 Å across did so, and at most kT/h. A barrier to rejoining, a change of spin or the need to line up makes the real rate lower, perhaps by powers of ten. It's the forward rate alone, in the high-pressure limit, so a small molecule at a reactor's pressure can be far slower, and a surface far faster. The rates aren't checked against measurements, and an error of 10 kJ/mol changes one 8-fold at 300 °C. The methods share their entropies, whose error can be tenfold too, and isn't in the spread.", "200 °C": "In every method it's at the cap that kT/h sets, 10^13.0 per s, so the energies don't limit it.", "300 °C": "In every method it's at the cap that kT/h sets, 10^13.1 per s, so the energies don't limit it.", "400 °C": "In every method it's at the cap that kT/h sets, 10^13.1 per s, so the energies don't limit it."}, "species": [{"species": "[MoBr5]2", "name": "molybdenum pentabromide dimer", "formula": "Br10Mo2", "spin": "triplet", "⟨S²⟩_in_ωB97M-V": 2.023, "spins_tried": ["singlet", "triplet"], "electronic_energies_of_other_low_spins_over_this_one_kJ_per_mol": {"broken-symmetry singlet (a mixture of spins, with ⟨S²⟩ = 1.02 in ωB97M-V)": {"ωB97M-V": 0.4, "PBE0-D3(BJ)": 0.6, "r²SCAN-D4": 0.7, "ωB97M(2)": 0.3}}, "starts_relaxed": {"by the learned potential": 54, "by DFT, until clearly higher": 7}, "in_PBE0-D3(BJ)": {"bonds_to_the_centre": [{"ligand": "Br", "count": 8, "distances_Å": {"Mo–Br": 2.403}, "bond_order": 1.02, "relaxed_force_constant_N_per_m": 174, "ligand's_intrinsic_charge_e": -0.19}, {"ligand": "Br", "count": 2, "binds": "bridging", "distances_Å": {"Mo–Br": [2.679, 2.679]}, "sum_of_those_bonds'_orders": 0.87, "ligand's_intrinsic_charge_e": -0.3}], "angles_degrees": {"Br–Mo–Br": [83, 85, 91, 94, 95, 167, 174]}, "distance_between_the_centres_Å": 4.007, "bond_order_between_the_centres": 0.0, "centre's_charge_e": {"intrinsic": 0.99, "Bader": 1.81}, "centre's_intrinsic_spin_population": 0.95, "dipole_moment_D": 0.0, "highest_filled_level_eV": -7.57, "orbital_gap_eV": 2.24, "zero_point_energy_kJ_per_mol": 25.5, "entropy_at_298_K_J_per_mol_K": 698, "strongest_harmonic_infrared_bands_[cm⁻¹,km/mol]": [[149, 26], [229, 11], [272, 246], [290, 124], [310, 192]], "atoms_Å": "Mo 0.000 0.000 0.000; Br 0.877 2.236 0.068; Br -1.143 -2.405 -0.293; Br 1.538 -0.748 -1.693; Br 1.328 -0.823 1.827; Br -1.907 0.513 1.376; Mo -2.734 -1.753 -2.348; Br -3.615 -3.988 -2.413; Br -1.591 0.651 -2.055; Br -4.272 -1.003 -0.657; Br -4.058 -0.932 -4.178; Br -0.826 -2.269 -3.723"}}, {"species": "MoBr5", "name": "molybdenum pentabromide", "formula": "Br5Mo", "spin": "doublet", "⟨S²⟩_in_ωB97M-V": 0.764, "starts_relaxed": {"by the learned potential": 16, "by DFT, until clearly higher": 6}, "in_PBE0-D3(BJ)": {"bonds_to_the_centre": [{"ligand": "Br", "count": 2, "distances_Å": {"Mo–Br": 2.409}, "bond_order": 0.98, "relaxed_force_constant_N_per_m": 129, "ligand's_intrinsic_charge_e": -0.2}, {"ligand": "Br", "count": 2, "distances_Å": {"Mo–Br": 2.433}, "bond_order": 0.94, "relaxed_force_constant_N_per_m": 154, "ligand's_intrinsic_charge_e": -0.24}, {"ligand": "Br", "count": 1, "distances_Å": {"Mo–Br": 2.328}, "bond_order": 1.15, "relaxed_force_constant_N_per_m": 170, "ligand's_intrinsic_charge_e": -0.09}], "angles_degrees": {"Br–Mo–Br": [86, 100, 113, 133, 159]}, "centre's_charge_e": {"intrinsic": 0.98, "Bader": 1.75}, "centre's_intrinsic_spin_population": 0.98, "dipole_moment_D": 1.7, "highest_filled_level_eV": -7.49, "orbital_gap_eV": 2.5, "zero_point_energy_kJ_per_mol": 12.1, "entropy_at_298_K_J_per_mol_K": 459, "strongest_harmonic_infrared_bands_[cm⁻¹,km/mol]": [[298, 101], [312, 59], [342, 52]], "atoms_Å": "Mo 0.000 0.000 0.000; Br 0.300 1.377 -1.954; Br 2.429 -0.115 0.079; Br -2.238 0.948 0.110; Br -0.508 -2.216 -0.501; Br 0.117 0.443 2.365"}}], "notes_on_the_results": {"doubts": ["In ωB97M-V the broken-symmetry singlet (a mixture of spins, with ⟨S²⟩ = 1.02 in ωB97M-V) of [MoBr5]2 is only 0 kJ/mol higher, which is too little to be sure of its spin."], "remarks": ["The dimer is bridged by 2 Br."]}, "run_times": ["search over shapes, conformers and spins, with the learned potential OrbMol-v2, 2 runs (6 to 12 atoms): 15 to 93 s each on 4 vCPUs (AMD EPYC).", "PBE0-D3(BJ) relaxations and vibrations, in the DFT code (12 atoms): 675 s on one H200.", "single points in four functionals, with PBE0's charges and bond orders, in the DFT code, 2 runs (12 atoms): 1,227 to 1,969 s each on 16 vCPUs (AMD EPYC).", "PBE0-D3(BJ) relaxations and vibrations, in the DFT code (6 atoms): 3,345 s on 8 vCPUs (AMD EPYC).", "single points in four functionals, with PBE0's charges and bond orders, in the DFT code (6 atoms): 280 s on 8 vCPUs (AMD EPYC).", "PBE0 single points without and with spin–orbit coupling, in the DFT code (12 atoms): 598 s on 16 vCPUs (AMD EPYC).", "PBE0 single points without and with spin–orbit coupling, in the DFT code (6 atoms): 205 s on 4 vCPUs (AMD EPYC)."]}